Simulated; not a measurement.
{"formula": "Na2B2Se7", "space_group": "C2/c", "property": "band gap", "method": {"name": "HSE06, without phonons or spin–orbit coupling, but for the values that name the coupling", "program": "dft", "known_error": "In our tests on 150 semiconductors to which it gave 1 to 4 eV, HSE06 missed the measured gap by 0.3 eV on average, and was up to about 1 eV too narrow in ionic ones."}, "notes": ["HSE06's band edges were sought on its k-mesh, at points where the ground state's bands lie at or near their edges, and where its own levels pointed to a narrower gap. So a place that symmetry doesn't fix is usually taken from those bands, and is only rough.", "Coordinates of k are in the reciprocal axes of the conventional cell."], "values": {"band_gap_eV": 2.48, "gap_type": "indirect", "valence_top_at": "Γ", "conduction_bottom_at": "near k = (0, 0.51, 0)", "least_direct_gap_eV": 2.6, "least_direct_gap_at": "Γ", "band_gap_with_spin_orbit_eV": 2.47}, "structure": {"cell": {"a": 14.981, "b": 6.766, "c": 11.95, "beta": 119.25}, "sites": [["Na", "8f", 0.1081, 0.2193, 0.0402], ["B", "8f", 0.1175, 0.2824, 0.3501], ["Se", "4e", 0, 0.4795, 0.25], ["Se", "8f", 0.0868, 0.003, 0.2753], ["Se", "8f", 0.1227, 0.3172, 0.5224], ["Se", "8f", 0.2378, 0.3886, 0.3323]], "relaxed_in": "r²SCAN", "starting_structure": "a measured one from the Crystallography Open Database"}, "ground_state": {"method": "r²SCAN", "program": "dft", "energy_above_hull_meV_per_atom": 0, "band_gap_eV": 1.84, "magnetic_order": "none"}, "notes_on_the_results": {"notes": ["The gap with spin–orbit coupling is HSE06's, less the 0.01 eV that the coupling takes from the gap in r²SCAN on this structure."]}, "run_times": {"this_property": ["HSE06 single point with band energies (22 atoms, 24 k-points, bands at 5 k-points): 63 s on 32 vCPUs (Intel Xeon).", "r²SCAN+SOC single point with band energies (22 atoms, 24 k-points, with a search for the band edges over many further k-points): 42 s on 16 vCPUs (AMD EPYC).", "Together these used 45 vCPU-minutes.", "Of these, the runs added for a study of the band edges with spin–orbit coupling (methods run: r²SCAN+SOC) used 11 vCPU-minutes.", "A calculation may also rest on runs that weren't added for it."]}}